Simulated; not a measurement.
{"formula": "Sr4Ni3C5", "space_group": "C2/m", "property": "plasma frequency and Fermi velocity", "method": {"name": "r²SCAN", "program": "The DFT code and BoltzTraP2 26.3.1", "known_error": "In our tests on 28 metals, its plasma frequencies missed the measured ones by 13% in the median and were mostly too high, most of all in the magnets Fe and FeSn, at 1.7 and 2.6 times the measured."}, "notes": ["BoltzTraP2 interpolated the bands from 814 irreducible k-points. The sums over the Fermi surface are at 300 K, without spin–orbit coupling. The plasma frequency is Drude's, unscreened. All electrons are taken to have one mean free path λ, which isn't calculated. Correlations that make electrons heavier are left out."], "caution": "Some of these results are doubtful; see the notes after them.", "structure": {"cell": {"a": 11.38, "b": 3.892, "c": 10.186, "beta": 109.63}, "sites": [["Sr", "4i", 0.0973, 0, 0.396], ["Sr", "4i", 0.2539, 0, 0.8409], ["Ni", "2a", 0, 0, 0], ["Ni", "4i", 0.4621, 0, 0.1589], ["C", "2b", 0, 0.5, 0], ["C", "4i", 0.3377, 0, 0.3855], ["C", "4i", 0.4027, 0, 0.303]], "relaxed_in": "r²SCAN", "starting_structure": "a calculated one, made by putting other elements into a structure from the Materials Project or the Crystallography Open Database and relaxing it with the learned potential PET-OMat"}, "values": {"plasma_frequency_eV": 1.34, "rms_fermi_velocity_1e5_m_per_s": 2.29, "resistivity_times_mean_free_path_1e-16_ohm_m2": 70.5, "lowest_plasma_frequency_eV": 0.74, "highest_plasma_frequency_eV": 1.64, "resistivity_times_mean_free_path_along_best_axis_1e-16_ohm_m2": 46.3, "resistivity_times_mean_free_path_along_worst_axis_1e-16_ohm_m2": 191}, "ground_state": {"method": "r²SCAN", "program": "dft", "energy_above_hull_meV_per_atom": 0, "magnetic_order": "none"}, "notes_on_the_results": {"notes": ["The plasma frequency is 1.64 eV at 11° from c, 1.48 along b and 0.74 at 11° from the normal to the bc plane, with a root mean square of 1.34. On their own k-mesh, these sums have 0.23 states per eV and atom at the Fermi level.", "The resistivity times λ is 46.3 × 10⁻¹⁶ Ω m² along b, 63.7 at 13° from c and 191 at 13° from the normal to the bc plane, with a harmonic mean of 70.5.", "In this method it has few carriers, whose number rests on a slight overlap of the bands, so these figures are only rough."]}, "run_times": {"this_property": ["r²SCAN single point with band energies, 5 runs (12 atoms, 200 k-points): from 12 s (bands at 112 k-points) to 29 s (bands at 320 k-points) on 16 vCPUs (AMD EPYC), summing to 1.8 min.", "BoltzTraP2, band interpolation and Boltzmann transport, 3 runs (12 atoms, 4 bands): from 3 s (112 irreducible k-points) to 4 s (814 irreducible k-points) on 4 vCPUs, summing to 10 s.", "Together these used 30 vCPU-minutes."]}}